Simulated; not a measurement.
{"formula": "CuAgAu2", "space_group": "Pmm2", "property": "electric field gradients and quadrupole couplings", "method": {"name": "r²SCAN", "program": "dft", "known_error": "These runs use's own PAW data, which differ from the ground state's."}, "notes": ["The gradients are for atoms at rest. Vzz is the tensor's principal value of largest size. A coupling is the size of eQVzz/h, for the isotope's tabulated quadrupole moment Q (Stone, IAEA, INDC(NDS)-0833, 2021). A site's number counts its element's sites in the structure's order.", "Spin–orbit coupling is left out, which can move the gradients at and beside Au. In our tests it moved some heavy elements' by next to nothing, and Bi's in Bi₂Se₃ by over half."], "caution": "Some of these results are doubtful; see the notes after them.", "values": {"sites": {"Cu": {"Vzz_1e21_V_per_m2": 0.64, "asymmetry": 0.11, "isotope": "63Cu", "quadrupole_coupling_size_MHz": 3.4, "highest_NQR_line_MHz": 1.7}, "Ag": {"Vzz_1e21_V_per_m2": 1.72, "asymmetry": 0.61}, "Au1": {"Vzz_1e21_V_per_m2": -5.72, "asymmetry": 0.57, "Vzz_axis": "along a (towards a neighbouring Au)", "isotope": "197Au", "quadrupole_coupling_size_MHz": 75.7, "highest_NQR_line_MHz": 39.8}, "Au2": {"Vzz_1e21_V_per_m2": -5.46, "asymmetry": 0.07, "Vzz_axis": "along a (towards a neighbouring Au)", "isotope": "197Au", "quadrupole_coupling_size_MHz": 72.2, "highest_NQR_line_MHz": 36.1}}}, "structure": {"cell": {"a": 2.828, "b": 4.67, "c": 4.875}, "sites": [["Cu", "1a", 0, 0, 0], ["Ag", "1b", 0, 0.5, 0.3448], ["Au", "1c", 0.5, 0, 0.5031], ["Au", "1d", 0.5, 0.5, 0.8562]], "relaxed_in": "r²SCAN", "starting_structure": "a calculated one from the Alexandria database"}, "ground_state": {"method": "r²SCAN", "program": "dft", "energy_above_hull_meV_per_atom": 58, "magnetic_order": "none"}, "notes_on_the_results": {"notes": ["By Löwdin's projections in the DFT code, Au1's d orbitals hold 9.78 electrons, and dxy + dx²−y² − (dxz + dyz)/2 − dz² is +0.02, with z along the axis of Vzz; Au2's d orbitals hold 9.78 electrons, and dxy + dx²−y² − (dxz + dyz)/2 − dz² is +0.02, with z along the axis of Vzz. These counts move charge from anions to cations, so they compare only between sites with like neighbours, and to about 0.03 electron. A positive imbalance makes Vzz more positive, but uneven p orbitals, which aren't counted, often outweigh it.", "The gradient at Au1 and Au2 is less sure than the known error says. Those of linear gold(I) were 11 to 38% too small, and those of square-planar gold(III) up to 1.9 mm/s off, most of all where the measured one is near zero.", "At Cu and Ag, a coarser mesh of k-points may change the gradient by up to a quarter, or by 0.04 × 10²¹ V/m² where it is small.", "The remaining notes are on the crystal's structure and ground state.", "The crystal lies 58 meV per atom above another structure of this formula, one from Alexandria in space group P4/mmm."]}, "run_times": {"this_property": ["r²SCAN single point with electric field gradients (4 atoms, 15,232 k-points): 42 s on 16 vCPUs (Intel Xeon).", "r²SCAN single point with electric field gradients on a coarser k-mesh as a check (4 atoms, 6,006 k-points): 2.7 min on 4 vCPUs (Intel Xeon).", "r²SCAN single point (4 atoms, 3,200 k-points): 2.0 min on 4 vCPUs (Intel Xeon).", "Together these used 30 vCPU-minutes."]}}